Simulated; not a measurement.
{"material": "P6₃/mmc BN(0001) on I4/mmm WSi₂(110)", "what": "A dielectric film's permittivity, and the inverse capacitance of its ideal interface, calculated in r²SCAN+rVV10", "check_against_measurements": "The interface capacitance from this method failed its check against measurements, so it is only an ideal, abrupt interface's and shouldn't be taken for a real device's. On six measured capacitors it did worse than guessing, being about 60 m²/F too low for two of amorphous Al₂O₃, for which sapphire stood in, and from 7 too low to 9 too high for the others. The permittivities were far better than guessing, but also missed the bars that were set beforehand: the static one through a few crystals with soft modes, and the electronic one narrowly.", "cell": {"method": "Both lattices are from r²SCAN+rVV10 in VASP, and the electrode is strained to fit the film. This is the pair's smallest fit, whose faces needn't be those that would grow. The learned potential PET-MAD, with D3's dispersion, relaxed 32 placings and chose the endings and how the two lie. r²SCAN+rVV10 in our DFT code then relaxed the stack to 0.01 eV/Å, within any symmetry that it nearly had, and with the electrode's last 3 Å held where that potential left it. The DFT runs have no spin. It wasn't searched for unstable modes, and nothing tests whether the two would react.", "film": {"bulk_lattice_lengths_A": [2.502, 2.502, 6.471], "atoms": 48, "thickness_between_outer_atoms_A": 23.0, "plane_at_the_interface_before_relaxing": "3 B and 3 N"}, "electrode": {"bulk_lattice_lengths_A": [3.204, 3.204, 7.795], "atoms": 15, "thickness_between_outer_atoms_A": 9.3, "plane_at_the_interface_before_relaxing": "1 W and 2 Si", "strain_in_the_plane": "−3.7% and −4.3%"}, "shortest_distance_across": "3.16 Å, from the electrode's Si to the film's N"}, "definitions": "The permittivity is along the film's normal. For a film of thickness t, 1/C per area is t/(ε ε₀) plus this one interface's inverse capacitance, and a capacitor's other interface adds its own. t counts from where the film would begin if all its atoms had the density of its middle, and each Å by which that plane is moved into the film adds 11.29/ε m²/F. A negative value only means that the film acts thinner than t. The added oxide thickness is the same quantity in Å of SiO₂. The electrode's imperfect screening is included. A small part of that, the Fermi level's rise within its bands, was worked out from its levels outside the program. Here t counts from 1.51 Å above the electrode's highest atom. Our DFT code's own output counts t from the input's dielectric_boundary, midway between the two sides, and lacks that small part, so it prints another value.", "with_relaxed_ions": {"method": "r²SCAN+rVV10, on 7×7 k-points with 0.15 eV of Gaussian smearing. A charged sheet over the film draws in 3×10¹² electrons per cm², and the values come from a straight line through the potential's change in the film. The ions relax in its field, at 0 K, with the film free along its normal and in shear but clamped in its plane. Constant forces cancel those that the first relaxation left.", "program": "Our DFT code (PAW, 500 eV)", "known_error": "The permittivity was a median of 4% from measurements at room temperature, on 39 crystals, but four of the five measured above 30 came out 18 to 110% too high. The inverse capacitance failed its check, and in trials on about 40 stacks a thicker film, a tighter relaxation or an electrode's finer k-mesh moved it by up to 0.8 m²/F, but for one that then fell into another structure.", "errors_from_the_lines_bend_and_any_leak_alone": {"permittivity": 0.001, "inverse_capacitance_m2_per_F": 0.01}, "static_permittivity": 3.26, "inverse_interface_capacitance_m2_per_F": -3.9, "added_oxide_thickness_A": -1.4}, "with_frozen_ions": {"method": "r²SCAN+rVV10, on 7×7 k-points with 0.15 eV of Gaussian smearing. A charged sheet over the film draws in 3×10¹² electrons per cm², and the values come from a straight line through the potential's change in the film. The ions are frozen.", "program": "Our DFT code (PAW, 500 eV)", "known_error": "The permittivity was 5% too high on average, against 36 measured crystals. This inverse capacitance wasn't compared with measurements. A k-mesh twice as fine moved it by up to 0.3 m²/F on ten electrodes. VASP repeated it within 0.5 on five of the six stacks that had a value in both codes.", "errors_from_the_lines_bend_and_any_leak_alone": {"permittivity": 0.0003, "inverse_capacitance_m2_per_F": 0.007}, "electronic_permittivity": 2.73, "inverse_interface_capacitance_m2_per_F": -1.5, "added_oxide_thickness_A": -0.5}, "bulk_crystal": {"method": "The dielectric response of the film's bulk crystal in r²SCAN+rVV10, along the film's normal, at 0 K and in a fixed cell", "program": "our DFT code", "known_error": "Against measurements, the electronic value was 5% too high on average (41 crystals). The static one was a median of 5% off (43), but up to 60% too high where a mode is soft, and over three times too high in rutile.", "pressure_at_this_lattice_GPa": -0.4, "static_permittivity": 3.34, "electronic_permittivity": 2.77}, "structure": {"about": "As relaxed above. The first 48 atoms are the film's.", "cell_in_the_plane_A": [[0.0, 4.334], [-3.753, -2.167]], "symbols": "B N B N B N B N B N B N B N B N B N B N B N B N B N B N B N B N B N B N B N B N B N B N B N B N W Si Si W Si Si W Si Si W Si Si W Si Si", "positions_A": "-2.70 1.33 41.35; -1.45 0.61 41.36; -1.44 0.61 38.07; -2.69 1.34 38.07; -2.67 1.35 34.80; -1.42 0.63 34.80; -1.39 0.64 31.53; -2.65 1.36 31.53; -2.62 1.38 28.27; -1.37 0.66 28.27; -1.33 0.68 25.00; -2.58 1.40 25.00; -2.56 1.41 21.73; -1.30 0.69 21.73; -1.27 0.71 18.45; -2.52 1.43 18.40; -3.95 -0.84 41.35; -2.70 2.77 41.36; -2.69 2.78 38.07; -0.19 1.34 38.07; -3.92 -0.82 34.80; -2.67 -1.54 34.80; -2.65 -1.53 31.53; -3.90 -0.80 31.53; -3.87 -0.79 28.27; -2.62 -1.51 28.27; -2.58 -1.49 25.00; -3.84 -0.77 25.00; -0.05 1.41 21.73; -2.56 2.86 21.73; -2.52 2.88 18.45; -0.02 1.43 18.49; -1.45 3.50 41.35; -3.95 0.61 41.36; -0.19 2.78 38.07; -1.44 3.50 38.07; -1.42 3.51 34.80; -0.17 2.79 34.80; -0.14 2.81 31.53; -1.39 3.53 31.53; -1.37 3.55 28.27; -0.11 2.82 28.27; -0.08 2.84 25.00; -1.33 3.57 25.00; -1.30 3.58 21.73; -0.05 2.86 21.73; -0.02 2.88 18.45; -1.27 3.60 18.49; -2.52 1.44 6.21; -0.03 1.45 6.00; -1.26 3.58 6.00; -0.64 2.52 8.44; -1.89 0.34 8.37; -3.15 -1.81 8.37; -2.52 1.43 10.70; -0.02 1.43 10.69; -1.27 -0.73 10.69; -0.65 2.52 12.97; -1.90 0.35 13.01; -3.15 -1.82 13.01; -2.52 1.43 15.19; -0.03 1.45 15.32; -1.26 3.58 15.32"}, "run_times": ["structure search with the learned potential PET-MAD and D3 (63 atoms): 147 s on 16 vCPUs (AMD EPYC).", "r²SCAN+rVV10 relaxation of the stack in our DFT code (63 atoms): 79 s on 16 vCPUs (AMD EPYC).", "r²SCAN+rVV10 gating of the stack with frozen ions in our DFT code (63 atoms): 117 s on 16 vCPUs (AMD EPYC).", "r²SCAN+rVV10 gating of the stack with relaxed ions in our DFT code (63 atoms): 393 s on 16 vCPUs (AMD EPYC).", "r²SCAN+rVV10 dielectric response of the bulk crystal in our DFT code (4 atoms): 15 s on 16 vCPUs (AMD EPYC)."]}